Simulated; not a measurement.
{"material": "Hg₀.₅Zn₀.₅S/AlAs on Ge(110)", "family": "junctions between semiconductors of different families", "design": {"substrate": "Ge", "face": "110", "first": "Hg0.5Zn0.5S", "second": "AlAs"}, "junction": "Hg₀.₅Zn₀.₅S/AlAs on Ge(110)", "substrate": "Ge", "face": "110", "method": "VASP. Each layer is strained to the substrate's lattice and relaxed in r²SCAN+rVV10. Its band edges are HSE06's, plus the shift that spin–orbit coupling gives the valence edge in r²SCAN. A superlattice of the two, relaxed in r²SCAN, lines them up. An alloy's conduction edge is the centre of its lowest unfolded valley. Its valence edge comes from the centre of its cell's three top levels, split again by the standard three-band formula, with its parents' calculated splitting under this strain and the cell's own strength of spin–orbit coupling.", "check_against_measurements": {"summary": "Against 14 measured junctions between families, the barrier for holes missed by 0.38 eV on average and by up to 0.75. Ten have germanium or its tin alloy as one side, six of them from one laboratory, and all ten steps came out too large in size. Only two join a III–V to a II–VI, and both came out about 0.2 eV too small. The other two, with silicon and copper chloride, came out 0.6 eV too small, and silicon-rich layers were left out of these rules after that was seen. Ten were measured on (001), where the offset depends on the interface's make-up, and all were calculated on (110). Barriers for electrons missed by 0.34 on average, their changes were no better than predicting none, and the gaps weren't scored.", "properties": {"barrier for holes": {"bar": "missed, with values 0.38 eV off on average against a bar of 0.34, though its error in a change is 0.17 where predicting no change has 0.49", "least_change_taken_as_resolved": "0.65 eV"}}, "failed": {"barrier for electrons": "an error in a change of 0.34 eV, against a bar of 0.17 and 0.33 for predicting no change"}}, "limits": "The atoms are at rest and the interfaces abrupt. Each layer is taken as coherent and uniform, whether or not it could be grown so. This method's gaps are mostly too small, by up to about 0.3 eV in cubic III–V compounds, 0.5 in cubic II–VI ones and 0.9 in ZnO, so it can close a narrow gap that is really open. Real interfaces between families mix and dope each other, which is left out. Against the centre of the top levels in cells of 256 atoms, in r²SCAN without spin–orbit coupling, an alloy's valence edge was mostly within 0.04 eV, but up to 0.12 too low in alloys of very unlike anions, whose highest, partly localised level lay up to 0.18 above it. The small cell also mixes the valleys, so the conduction edge can lie 0.3 eV above the cell's lowest level, and is then uncertain by about 0.1.", "definition": "A barrier is the step in energy that a carrier meets in passing from the first layer into the second, as the mean of the superlattice's two interfaces. For electrons it is the second layer's conduction edge less the first's, and for holes the first layer's valence edge less the second's.", "barriers_eV": {"HSE06": {"electrons": 1.034, "holes": -0.566}, "HSE06 with spin–orbit coupling": {"electrons": 1.034, "holes": -0.642}}, "alignment_as_calculated": "of type II, with electrons in the first layer and holes in the second, whose edges lie 0.93 eV apart, though its smaller barrier is near enough to zero for the method's error to change the type", "first_layer": {"material": "Hg0.5Zn0.5S", "cell": "one special quasirandom structure of 32 atoms", "unstrained_a_by_Vegards_law_A": 5.64, "mean_strain_in_plane_percent": 0.18, "strain_along_growth_axis_percent": -0.57, "mean_tensile_stress_in_plane_GPa": 0.3, "mean_bond_lengths_A": {"Hg–S": 2.55, "Zn–S": 2.342}, "band_gap_eV": {"HSE06": 1.593, "HSE06 with spin–orbit coupling": 1.575}, "HSE06_valleys_above_conduction_edge_eV": {"Γ": [0.0], "L": [1.58, 1.61, 1.65, 1.63], "X": [2.54, 2.54, 2.47], "Δ": [2.6, 2.6, 2.47]}, "splitting_of_top_two_valence_bands_from_its_parents_under_this_strain_eV": 0.009, "small_cells_own_highest_level_above_the_valence_edge_eV": 0.051, "structure_before_relaxing": {"cell_A": [[7.99, 0.0, 0.0], [0.0, 11.3, 0.0], [0.0, 0.0, 7.968]], "symbols": ["Hg", "S", "Hg", "S", "Zn", "S", "Hg", "S", "Hg", "S", "Hg", "S", "Hg", "S", "Zn", "S", "Zn", "S", "Hg", "S", "Zn", "S", "Zn", "S", "Hg", "S", "Zn", "S", "Zn", "S", "Zn", "S"], "positions_A": [[0.0, 0.0, 0.996], [0.0, 1.412, 2.988], [1.998, 2.825, 2.988], [1.998, 4.238, 0.996], [0.0, 0.0, 4.98], [0.0, 1.412, 6.972], [1.998, 2.825, 6.972], [1.998, 4.238, 4.98], [0.0, 5.65, 0.996], [0.0, 7.062, 2.988], [1.998, 8.475, 2.988], [1.998, 9.888, 0.996], [0.0, 5.65, 4.98], [0.0, 7.062, 6.972], [1.998, 8.475, 6.972], [1.998, 9.888, 4.98], [3.995, 0.0, 0.996], [3.995, 1.412, 2.988], [5.993, 2.825, 2.988], [5.993, 4.238, 0.996], [3.995, 0.0, 4.98], [3.995, 1.412, 6.972], [5.993, 2.825, 6.972], [5.993, 4.238, 4.98], [3.995, 5.65, 0.996], [3.995, 7.062, 2.988], [5.993, 8.475, 2.988], [5.993, 9.888, 0.996], [3.995, 5.65, 4.98], [3.995, 7.062, 6.972], [5.993, 8.475, 6.972], [5.993, 9.888, 4.98]]}, "structure_after_relaxing": {"cell_A": [[7.99, 0.0, 0.0], [0.0, 11.3, 0.0], [0.0, 0.0, 7.931]], "symbols": ["Hg", "S", "Hg", "S", "Zn", "S", "Hg", "S", "Hg", "S", "Hg", "S", "Hg", "S", "Zn", "S", "Zn", "S", "Hg", "S", "Zn", "S", "Zn", "S", "Hg", "S", "Zn", "S", "Zn", "S", "Zn", "S"], "positions_A": [[-0.066, -0.092, 0.939], [0.0, 1.257, 3.099], [2.069, 2.736, 3.033], [1.998, 4.245, 0.994], [-0.043, -0.073, 4.99], [-0.133, 1.405, 6.793], [2.065, 2.69, 6.909], [2.13, 4.391, 4.974], [-0.061, 5.723, 0.926], [-0.124, 7.23, 2.976], [2.057, 8.548, 3.031], [2.125, 9.891, 0.858], [-0.059, 5.669, 4.999], [0.001, 7.377, 6.922], [2.029, 8.553, 6.891], [1.996, 10.044, 5.1], [4.034, -0.089, 0.948], [4.011, 1.099, 2.971], [5.946, 2.785, 3.031], [5.973, 4.095, 0.861], [4.037, -0.082, 4.993], [4.153, 1.246, 6.938], [5.955, 2.743, 6.908], [5.831, 4.242, 5.114], [4.027, 5.779, 0.928], [4.15, 7.083, 3.111], [5.965, 8.548, 3.025], [5.842, 9.738, 0.991], [4.023, 5.731, 5.004], [3.995, 7.244, 6.786], [5.964, 8.549, 6.891], [5.993, 9.896, 4.959]]}}, "second_layer": {"material": "AlAs", "cell": "four atoms", "unstrained_a_by_Vegards_law_A": 5.665, "mean_strain_in_plane_percent": -0.26, "strain_along_growth_axis_percent": 0.2, "mean_tensile_stress_in_plane_GPa": -0.5, "mean_bond_lengths_A": {"Al–As": 2.45}, "band_gap_eV": {"HSE06": 2.061, "HSE06 with spin–orbit coupling": 1.967}, "HSE06_valleys_above_conduction_edge_eV": {"X": [0.01, 0.01, 0.0], "Δ": [0.16, 0.16, 0.15], "L": [0.87, 0.87, 0.82, 0.82], "Γ": [0.86]}, "r2SCAN_splitting_of_top_two_valence_bands_eV": 0.021, "structure_before_relaxing": {"cell_A": [[3.995, 0.0, 0.0], [0.0, 5.65, 0.0], [0.0, 0.0, 4.012]], "symbols": ["Al", "As", "Al", "As"], "positions_A": [[0.0, 0.0, 1.003], [0.0, 1.412, 3.009], [1.998, 2.825, 3.009], [1.998, 4.238, 1.003]]}, "structure_after_relaxing": {"cell_A": [[3.995, 0.0, 0.0], [0.0, 5.65, 0.0], [0.0, 0.0, 4.014]], "symbols": ["Al", "As", "Al", "As"], "positions_A": [[0.0, 0.002, 1.003], [-0.0, 1.411, 3.01], [1.998, 2.827, 3.01], [1.998, 4.236, 1.003]]}}, "superlattice_before_relaxing": {"cell_A": [[7.99, 0.0, 0.0], [0.0, 11.3, 0.0], [0.0, 0.0, 31.917]], "symbols": ["Hg", "S", "Hg", "S", "Zn", "S", "Hg", "S", "Hg", "S", "Hg", "S", "Hg", "S", "Zn", "S", "Zn", "S", "Hg", "S", "Zn", "S", "Zn", "S", "Hg", "S", "Zn", "S", "Zn", "S", "Zn", "S", "Hg", "S", "Hg", "S", "Zn", "S", "Hg", "S", "Hg", "S", "Hg", "S", "Hg", "S", "Zn", "S", "Zn", "S", "Hg", "S", "Zn", "S", "Zn", "S", "Hg", "S", "Zn", "S", "Zn", "S", "Zn", "S", "Al", "As", "Al", "As", "Al", "As", "Al", "As", "Al", "As", "Al", "As", "Al", "As", "Al", "As", "Al", "As", "Al", "As", "Al", "As", "Al", "As", "Al", "As", "Al", "As", "Al", "As", "Al", "As", "Al", "As", "Al", "As", "Al", "As", "Al", "As", "Al", "As", "Al", "As", "Al", "As", "Al", "As", "Al", "As", "Al", "As", "Al", "As", "Al", "As", "Al", "As", "Al", "As", "Al", "As", "Al", "As"], "positions_A": [[7.924, 11.208, 0.939], [0.0, 1.257, 3.099], [2.069, 2.736, 3.033], [1.998, 4.245, 0.994], [7.947, 11.227, 4.99], [7.858, 1.405, 6.793], [2.065, 2.69, 6.909], [2.13, 4.391, 4.974], [7.93, 5.723, 0.926], [7.866, 7.23, 2.976], [2.057, 8.548, 3.031], [2.125, 9.891, 0.858], [7.931, 5.669, 4.999], [0.001, 7.377, 6.922], [2.029, 8.553, 6.891], [1.996, 10.044, 5.1], [4.034, 11.211, 0.948], [4.011, 1.099, 2.971], [5.946, 2.785, 3.031], [5.973, 4.095, 0.861], [4.037, 11.218, 4.993], [4.153, 1.246, 6.938], [5.955, 2.743, 6.908], [5.831, 4.242, 5.114], [4.027, 5.779, 0.928], [4.15, 7.083, 3.111], [5.965, 8.548, 3.025], [5.842, 9.738, 0.991], [4.023, 5.731, 5.004], [3.995, 7.244, 6.786], [5.964, 8.549, 6.891], [5.993, 9.896, 4.959], [7.924, 11.208, 8.869], [0.0, 1.257, 11.029], [2.069, 2.736, 10.964], [1.998, 4.245, 8.925], [7.947, 11.227, 12.921], [7.858, 1.405, 14.723], [2.065, 2.69, 14.84], [2.13, 4.391, 12.905], [7.93, 5.723, 8.857], [7.866, 7.23, 10.907], [2.057, 8.548, 10.962], [2.125, 9.891, 8.788], [7.931, 5.669, 12.93], [0.001, 7.377, 14.852], [2.029, 8.553, 14.822], [1.996, 10.044, 13.031], [4.034, 11.211, 8.878], [4.011, 1.099, 10.901], [5.946, 2.785, 10.961], [5.973, 4.095, 8.792], [4.037, 11.218, 12.923], [4.153, 1.246, 14.868], [5.955, 2.743, 14.839], [5.831, 4.242, 13.045], [4.027, 5.779, 8.859], [4.15, 7.083, 11.042], [5.965, 8.548, 10.955], [5.842, 9.738, 8.921], [4.023, 5.731, 12.935], [3.995, 7.244, 14.717], [5.964, 8.549, 14.822], [5.993, 9.896, 12.889], [7.99, 0.002, 16.865], [7.99, 1.411, 18.872], [1.998, 2.827, 18.872], [1.998, 4.236, 16.865], [7.99, 0.002, 20.879], [7.99, 1.411, 22.886], [1.998, 2.827, 22.886], [1.998, 4.236, 20.879], [7.99, 0.002, 24.893], [7.99, 1.411, 26.9], [1.998, 2.827, 26.9], [1.998, 4.236, 24.893], [7.99, 0.002, 28.906], [7.99, 1.411, 30.913], [1.998, 2.827, 30.913], [1.998, 4.236, 28.906], [7.99, 5.652, 16.865], [7.99, 7.061, 18.872], [1.998, 8.477, 18.872], [1.998, 9.886, 16.865], [7.99, 5.652, 20.879], [7.99, 7.061, 22.886], [1.998, 8.477, 22.886], [1.998, 9.886, 20.879], [7.99, 5.652, 24.893], [7.99, 7.061, 26.9], [1.998, 8.477, 26.9], [1.998, 9.886, 24.893], [7.99, 5.652, 28.906], [7.99, 7.061, 30.913], [1.998, 8.477, 30.913], [1.998, 9.886, 28.906], [3.995, 0.002, 16.865], [3.995, 1.411, 18.872], [5.993, 2.827, 18.872], [5.993, 4.236, 16.865], [3.995, 0.002, 20.879], [3.995, 1.411, 22.886], [5.993, 2.827, 22.886], [5.993, 4.236, 20.879], [3.995, 0.002, 24.893], [3.995, 1.411, 26.9], [5.993, 2.827, 26.9], [5.993, 4.236, 24.893], [3.995, 0.002, 28.906], [3.995, 1.411, 30.913], [5.993, 2.827, 30.913], [5.993, 4.236, 28.906], [3.995, 5.652, 16.865], [3.995, 7.061, 18.872], [5.993, 8.477, 18.872], [5.993, 9.886, 16.865], [3.995, 5.652, 20.879], [3.995, 7.061, 22.886], [5.993, 8.477, 22.886], [5.993, 9.886, 20.879], [3.995, 5.652, 24.893], [3.995, 7.061, 26.9], [5.993, 8.477, 26.9], [5.993, 9.886, 24.893], [3.995, 5.652, 28.906], [3.995, 7.061, 30.913], [5.993, 8.477, 30.913], [5.993, 9.886, 28.906]]}, "superlattice_after_relaxing": {"cell_A": [[7.99, 0.0, 0.0], [0.0, 11.3, 0.0], [0.0, 0.0, 31.917]], "symbols": ["Hg", "S", "Hg", "S", "Zn", "S", "Hg", "S", "Hg", "S", "Hg", "S", "Hg", "S", "Zn", "S", "Zn", "S", "Hg", "S", "Zn", "S", "Zn", "S", "Hg", "S", "Zn", "S", "Zn", "S", "Zn", "S", "Hg", "S", "Hg", "S", "Zn", "S", "Hg", "S", "Hg", "S", "Hg", "S", "Hg", "S", "Zn", "S", "Zn", "S", "Hg", "S", "Zn", "S", "Zn", "S", "Hg", "S", "Zn", "S", "Zn", "S", "Zn", "S", "Al", "As", "Al", "As", "Al", "As", "Al", "As", "Al", "As", "Al", "As", "Al", "As", "Al", "As", "Al", "As", "Al", "As", "Al", "As", "Al", "As", "Al", "As", "Al", "As", "Al", "As", "Al", "As", "Al", "As", "Al", "As", "Al", "As", "Al", "As", "Al", "As", "Al", "As", "Al", "As", "Al", "As", "Al", "As", "Al", "As", "Al", "As", "Al", "As", "Al", "As", "Al", "As", "Al", "As", "Al", "As"], "positions_A": [[7.928, 11.36, 0.783], [0.006, 1.07, 3.154], [2.06, 2.555, 3.012], [2.002, 4.078, 0.948], [7.951, 11.051, 5.047], [7.858, 1.231, 6.849], [2.058, 2.543, 6.908], [2.133, 4.218, 4.952], [7.967, 5.726, 0.755], [7.855, 7.041, 2.979], [2.033, 8.345, 3.059], [2.1, 9.802, 0.896], [7.937, 5.507, 5.016], [0.002, 7.195, 6.96], [2.029, 8.382, 6.926], [1.998, 9.86, 5.127], [4.019, 11.182, 0.934], [4.01, 0.934, 3.034], [5.962, 2.584, 3.071], [5.99, 4.038, 0.958], [4.034, 11.044, 5.045], [4.146, 1.085, 6.978], [5.955, 2.579, 6.934], [5.833, 4.077, 5.139], [4.009, 5.775, 0.834], [4.145, 6.92, 3.143], [5.967, 8.376, 3.052], [5.882, 9.692, 1.033], [4.024, 5.569, 5.038], [3.992, 7.059, 6.845], [5.962, 8.37, 6.924], [5.993, 9.72, 4.993], [7.928, 11.056, 8.944], [0.004, 1.082, 11.125], [2.076, 2.557, 10.991], [1.989, 4.067, 8.95], [7.957, 11.059, 13.023], [7.871, 1.274, 14.851], [2.016, 2.823, 15.101], [2.141, 4.232, 12.901], [7.928, 5.563, 8.911], [7.86, 7.069, 10.967], [2.049, 8.39, 10.996], [2.122, 9.722, 8.823], [7.949, 5.498, 12.976], [-0.004, 7.147, 14.995], [2.018, 8.464, 14.991], [1.996, 9.842, 13.097], [4.031, 11.039, 8.914], [4.01, 0.916, 10.939], [5.947, 2.605, 10.975], [5.97, 3.93, 8.824], [4.026, 11.044, 12.965], [4.101, 1.232, 14.828], [5.964, 2.722, 14.954], [5.843, 4.084, 13.045], [4.013, 5.608, 8.938], [4.151, 6.932, 11.119], [5.963, 8.396, 10.978], [5.846, 9.574, 8.948], [4.028, 5.569, 13.007], [3.997, 7.053, 14.882], [5.971, 8.473, 14.92], [5.994, 9.724, 12.925], [7.962, 0.067, 16.809], [7.983, 1.547, 18.783], [1.994, 2.961, 18.887], [1.99, 4.492, 16.993], [7.991, 0.153, 20.81], [7.991, 1.553, 22.825], [1.999, 2.964, 22.885], [1.997, 4.369, 20.888], [7.99, 0.144, 24.826], [7.991, 1.567, 26.815], [2.001, 2.977, 26.888], [2.0, 4.384, 24.88], [7.992, 0.145, 28.798], [7.998, 1.618, 30.727], [2.062, 2.907, 30.925], [2.009, 4.361, 28.924], [7.934, 5.806, 16.852], [7.98, 7.21, 18.856], [1.996, 8.627, 18.85], [1.996, 10.002, 16.846], [7.989, 5.786, 20.847], [7.99, 7.211, 22.84], [2.0, 8.626, 22.853], [1.998, 10.036, 20.852], [7.99, 5.797, 24.836], [7.992, 7.194, 26.841], [1.998, 8.616, 26.866], [1.999, 10.03, 24.863], [7.994, 5.779, 28.836], [7.999, 7.316, 30.724], [2.026, 8.653, 30.862], [2.008, 10.055, 28.856], [4.012, 0.065, 16.814], [3.998, 1.552, 18.785], [5.992, 2.983, 18.833], [5.992, 4.325, 16.791], [3.992, 0.157, 20.818], [3.995, 1.549, 22.845], [5.991, 2.965, 22.858], [5.991, 4.371, 20.852], [3.999, 0.145, 24.858], [4.0, 1.567, 26.861], [5.995, 2.98, 26.879], [5.994, 4.381, 24.862], [4.0, 0.174, 28.876], [4.007, 1.439, 30.963], [5.947, 2.903, 30.912], [5.989, 4.365, 28.918], [4.042, 5.79, 16.819], [4.0, 7.207, 18.822], [5.989, 8.628, 18.872], [5.984, 9.952, 16.836], [3.994, 5.786, 20.824], [3.996, 7.208, 22.823], [5.991, 8.627, 22.862], [5.99, 10.045, 20.864], [3.998, 5.798, 24.823], [3.999, 7.206, 26.822], [5.997, 8.617, 26.892], [5.995, 10.025, 24.879], [3.998, 5.775, 28.798], [3.999, 7.261, 30.718], [5.976, 8.637, 30.915], [5.989, 10.049, 28.9]]}, "run_times": ["r²SCAN+rVV10 relaxation of a strained layer in VASP, 2 runs (4 to 32 atoms): 62 to 2,637 s each on 16 vCPUs (AMD EPYC, Intel Xeon).", "r²SCAN and HSE06 levels of a strained layer in VASP, 2 runs (4 to 32 atoms): 31 to 1,942 s each on 16 vCPUs (AMD EPYC, Intel Xeon).", "r²SCAN levels of a strained layer, without and with spin–orbit coupling, in VASP, 2 runs (4 to 32 atoms): 34 to 833 s each on 16 vCPUs (AMD EPYC, Intel Xeon).", "r²SCAN relaxation of the superlattice in VASP (128 atoms): 1,997 s on 60 vCPUs (Intel Xeon)."]}